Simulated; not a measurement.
{"formula": "DyMg", "space_group": "Pm-3m", "property": "Bader charges", "method": {"name": "r²SCAN, with Bader's analysis of the density", "program": "our DFT code", "known_error": "In our tests on ten compounds of lanthanides with 4f in the core, our DFT code's charge on the lanthanide was 0.03 to 0.08 e higher than VASP's, and no other element's differed by more."}, "notes": ["A Bader charge is not an oxidation state: in a salt it's usually smaller, and in an alloy it also counts how the atoms share the space.", "Our own script averages the atoms' charges, and gives any maximum of the density on a bond between two like atoms of a non-metal or metalloid to those atoms.", "Electrons between the atoms, as in an electride, count as an atom's unless the density has a maximum there.", "The remaining notes are on the crystal's structure and ground state.", "Dy is calculated as trivalent, with its 4f electrons held in the core, so their moment and levels are left out. Its PAW file is pslibrary's, regenerated with an added f projector that was set by agreement with VASP."], "caution": "The crystal's structure or ground state is in some doubt; see the notes after the results.", "values": {"mean_charges_e": {"Dy": 0.68, "Mg": -0.68}, "mean_basin_volumes_Å3": {"Dy": 26.8, "Mg": 27.6}}, "structure": {"cell": {"a": 3.789}, "sites": [["Dy", "1a", 0, 0, 0], ["Mg", "1b", 0.5, 0.5, 0.5]], "relaxed_in": "r²SCAN", "starting_structure": "a measured one from the Crystallography Open Database"}, "ground_state": {"method": "r²SCAN", "program": "our DFT code", "energy_above_hull_meV_per_atom": 0, "magnetic_order_without_4f_moments": "none"}, "notes_on_the_results": {"notes": ["The remaining notes are on the crystal's structure and ground state.", "Learned potentials relaxed some other structures of this formula and put them higher, and DFT didn't calculate them, so one may still be lower."]}, "run_times": {"this_property": ["Our DFT code, r²SCAN single point with Bader charges (2 atoms, 4,000 k-points): 7 s on 4 vCPUs (AMD EPYC)."]}}